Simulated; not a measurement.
{"film": "amorphous HfO₂", "guest": "Rh", "charge": "+1", "method": "Plane-wave PAW DFT in our DFT code, at Γ, in fixed periodic cells with one added atom of the guest. Many starts were proposed by a learned potential, and r²SCAN found every structure here, with a cutoff of 330 eV, coarse grids and a held total spin. Energies are single points at those structures, with a free spin and the program's search for lower electronic states, in r²SCAN, r²SCAN+rVV10 and PBEsol at 570 eV, and in HSE06 and DD-PBE0 at 510 eV. (The cutoffs are smooth, and the program's warnings quote their upper ends, 10% higher.) Another method may prefer another site, spin or path than r²SCAN's. DD-PBE0 is PBE0 with 1/ε∞ of exact exchange, here 0.23. A full shell with a wide gap was tested for a magnetic state only in r²SCAN. There is no spin–orbit coupling, and no thermal or zero-point term. A cell's highest filled and lowest empty Kohn–Sham levels are given where they lie at the guest, shifted for its images, which can put them outside the gap.", "cells": "The film is modelled by 6 periodic cells, with no surface, which were chosen from 12 for a low energy and a wide gap. First the learned potential PET-MAD-S 1.6 quenched them from the melt at a median rate of about 70 K/ps, with springs to keep hot anions from pairing. r²SCAN, in an earlier build of our DFT code, then aged each by keeping whichever of over 100 local disturbances lowered it, and r²SCAN+rVV10 relaxed it to zero stress. This record uses 4 of them.", "check_against_measurements": "This film and charge haven't been checked. In the method's main check, which it missed, singly charged ions' barriers in SiO₂ and As₂Se₃ were about a quarter too low. Six looser comparisons were from 56% too low to 31% too high, and four disputed or doubtful measurements were missed by factors of 2 to 9.", "known_errors": "Cells' barriers scatter by a median 21% of their mean. A missed chain leaves a barrier too high, and a missed site too low. Searched twice as hard from another seed, 11 barriers under 2.8 eV moved by a mean of 7% (37% at worst). Higher ones are usually too high: 11 moved by a mean of 12% (39% at worst), mostly downwards. The RPA, at r²SCAN's structures, differed from 113 full shells' barriers by a mean of 4%, and VASP's r²SCAN from 14 barriers by 1%. In cells four times as large, 9 barriers at charge +1 moved by a mean of 1.4%, and 3 other saddles weren't found again. Real films have rarer and deeper traps, and other defects, than a few small cells do.", "film_alone": {"atoms_in_a_cell": {"Hf": 36, "O": 72}, "density_g_per_cm3": 9.71, "r²SCAN_permittivity_at_Γ_as_a_median_of_three_cells": {"static": 19.0, "optical": 4.43}, "gap_at_Γ_eV": {"r²SCAN": 4.46, "r²SCAN+rVV10": 4.43, "PBEsol": 3.91, "HSE06": 5.57, "DD-PBE0": 6.14}}, "definitions": "A cell's barrier is the highest top on the lowest chain of hops found that takes the guest from its lowest site to a site at least 10 Å away, and counts from the lowest site. The search, in r²SCAN, pulled the guest from the low sites in many directions, ran elastic bands between some of them, converged the saddles that mattered, and relaxed to both sides of each. The other methods were run only at the first site and r²SCAN's one or two highest tops, so they can miss their own highest. It's that atom's own barrier, with no field and no other defect. The charge is the whole cell's, and the barrier has no correction for its images. The film's strain energy is that of its atoms as they stand, with the guest taken away, over the untouched film. Its lasting change compares the last site with the first, each emptied and relaxed. Two of the film's atoms count as bonded up to 0.33 Å over their covalent radii's sum, unless both are Si, Ge, B or P and they share two or more N, O or C neighbours. A bond is listed as broken or made only if their distance also changes by over 0.5 Å, and a metal's contacts with metals, Si or Ge aren't listed.", "this_charge's_mean_energy_over_the_stablest_at_mid-gap_eV": {"r²SCAN": 0.0, "HSE06": 0.0}, "mean_barrier_eV": {"r²SCAN": 3.31, "r²SCAN+rVV10": 3.32, "PBEsol": 3.15, "HSE06": 3.33, "DD-PBE0": 3.35}, "methods_spread_percent_of_r²SCAN's": 6, "methods_agree_on_the_cells'_order": true, "rates": {"about": "log₁₀ of the rate a second of such a move, from each method's mean barrier, with an assumed prefactor of 10¹³ a second, no field, and the film and the charge unchanged. An error of 0.2 eV is 1.5 powers of ten at 400 °C.", "100 °C": {"r²SCAN": -31.7, "r²SCAN+rVV10": -31.8, "PBEsol": -29.5, "HSE06": -32.0, "DD-PBE0": -32.2, "r²SCAN's_slowest_and_fastest_cells": [-37.4, -22.3]}, "400 °C": {"r²SCAN": -11.8, "r²SCAN+rVV10": -11.9, "PBEsol": -10.6, "HSE06": -11.9, "DD-PBE0": -12.1, "r²SCAN's_slowest_and_fastest_cells": [-14.9, -6.6]}}, "by_cell": {"cell 1": {"search": "11 paths that a learned potential proposed, 269 pulls and 21 bands met 152 sites and 42 converged saddles, in 10,749 force calls, of which the last 4,906 gained little or nothing.", "barrier_eV": {"r²SCAN": 3.73, "r²SCAN+rVV10": 3.74, "PBEsol": 3.47, "HSE06": 3.77, "DD-PBE0": 3.78}, "r²SCAN": {"lowest_site": {"film's_bonds_changed": {"broken": {"Hf–O": 1}}, "neighbours_Å": "O 2.06, O 2.11, O 2.15, O 2.20, Hf 2.48", "guest's_Bader_charge_e": 0.56, "cell's_moment_μB": 0, "highest_filled_level": {"over_the_film's_valence_edge_eV": 1.13, "share_on_the_guest": 0.73}, "lowest_empty_level": {"over_the_film's_valence_edge_eV": 3.39, "share_on_the_guest": 0.59}, "film's_strain_energy_eV": 1.46, "atoms_within_3.6_Å_of_the_guest_xyz": "O 1.05 -1.50 -0.94; O -1.17 -1.72 -0.31; O -1.26 1.07 1.38; O 1.58 1.49 0.36; Hf 1.15 -1.78 1.28; O -2.30 0.74 -1.18; O 0.52 -0.28 2.78; O -0.34 2.87 -0.60; Hf 0.23 2.47 1.61; Hf -1.11 1.88 -2.27; O 3.00 -1.01 0.42; O -2.46 -1.23 1.94; Hf -3.35 0.37 0.61; O 0.89 1.90 -2.79; Hf -2.55 -1.25 -2.14; Hf -0.19 -3.29 -1.32; Hf -1.48 -0.06 3.24"}, "highest_top": {"distance_from_the_lowest_site_Å": 4.3, "film's_bonds_changed_since_then": {"broken": {"Hf–O": 4}, "made": {"Hf–O": 3}}, "neighbours_Å": "O 1.96, O 2.05, O 2.17, O 2.50, Hf 2.65, Hf 2.65, O 2.66, Hf 2.77", "guest's_Bader_charge_e": 0.49, "cell's_moment_μB": 0.0, "guest's_Hirshfeld_moment_μB": 0.01, "highest_filled_level": {"over_the_film's_valence_edge_eV": 1.76, "share_on_the_guest": 0.65}, "lowest_empty_level": {"over_the_film's_valence_edge_eV": 2.95, "share_on_the_guest": 0.57}, "film's_strain_energy_eV": 3.25, "atoms_within_3.6_Å_of_the_guest_xyz": "O 1.10 0.98 -1.29; O 1.70 -0.28 1.11; O -1.49 0.16 -1.58; O 0.52 -2.05 -1.33; Hf 0.28 0.37 2.61; Hf -2.62 -0.15 0.39; O -1.66 0.40 2.04; O -0.21 -1.78 2.08; O -1.84 -2.05 0.00; Hf 2.40 -1.07 -0.89; O 1.44 2.42 1.04; Hf 0.17 -3.06 0.58; Hf -0.19 1.35 -2.87; Hf -1.43 -2.52 -2.07; O 3.48 0.77 -0.46"}, "hops": [{"top_eV": 3.5, "neighbours_at_the_top_Å": "O 1.96, O 2.01, O 2.10, O 2.32, O 2.51, Hf 2.51, Hf 2.55", "next_site_eV": 2.54, "neighbours_there_Å": "O 1.94, O 2.02, O 2.04, O 2.05, Hf 2.51, Hf 2.54, Hf 2.59", "guest_moves_Å": 2.3, "film's_largest_move_Å": 0.9}, {"top_eV": 3.7, "neighbours_at_the_top_Å": "O 1.89, O 2.00, O 2.02, Hf 2.56, O 2.67", "next_site_eV": 2.77, "neighbours_there_Å": "O 1.94, O 2.00, O 2.14, O 2.21, Hf 2.49, O 2.54", "guest_moves_Å": 1.6, "film's_largest_move_Å": 1.1, "lesser_sites_passed": 1}, {"top_eV": 3.73, "neighbours_at_the_top_Å": "O 1.96, O 2.05, O 2.17, O 2.50, Hf 2.65, Hf 2.65, O 2.66, Hf 2.77", "next_site_eV": 1.94, "neighbours_there_Å": "O 2.02, O 2.10, O 2.12, O 2.12", "guest_moves_Å": 2.2, "film's_largest_move_Å": 2.2, "lesser_sites_passed": 2}, {"top_eV": 2.6, "neighbours_at_the_top_Å": "O 2.01, O 2.06, O 2.25, O 2.50, O 2.54, Hf 2.59, Hf 3.16", "next_site_eV": 0.79, "neighbours_there_Å": "O 1.96, O 2.05, O 2.15, O 2.22, O 2.57, Hf 2.62", "guest_moves_Å": 1.2, "film's_largest_move_Å": 1.6, "lesser_sites_passed": 1}, {"top_eV": 2.09, "neighbours_at_the_top_Å": "O 1.97, O 2.08, O 2.19, O 2.33, O 2.37, Hf 2.71", "next_site_eV": 0.12, "neighbours_there_Å": "O 2.01, O 2.02, O 2.04, O 2.13", "guest_moves_Å": 2.4, "film's_largest_move_Å": 0.5, "lesser_sites_passed": 2}, {"top_eV": 3.55, "neighbours_at_the_top_Å": "O 1.98, O 2.04, O 2.10, O 2.37, O 2.51, Hf 2.54, Hf 2.66, Hf 2.75, Hf 2.77", "next_site_eV": 2.26, "neighbours_there_Å": "O 1.98, O 1.98, O 2.03, O 2.07, Hf 2.53, Hf 2.62", "guest_moves_Å": 3.5, "film's_largest_move_Å": 0.7, "lesser_sites_passed": 2}], "film's_bonds_changed_at_the_end": {"broken": {"Hf–O": 1}, "made": {"Hf–O": 1}}, "lasting_change_in_the_film_eV": 0.0}}, "cell 2": {"search": "14 paths that a learned potential proposed, 469 pulls and 18 bands met 188 sites and 73 converged saddles, in 14,172 force calls, of which the last 4,973 gained little or nothing.", "barrier_eV": {"r²SCAN": 2.61, "r²SCAN+rVV10": 2.62, "PBEsol": 2.83, "HSE06": 2.67, "DD-PBE0": 2.67}, "r²SCAN": {"lowest_site": {"film's_bonds_changed": {"broken": {"Hf–O": 12}, "made": {"Hf–O": 13}}, "neighbours_Å": "O 2.03, O 2.05, O 2.05, O 2.10, Hf 2.72, Hf 2.91", "guest's_Bader_charge_e": 0.51, "cell's_moment_μB": 0, "highest_filled_level": {"over_the_film's_valence_edge_eV": 0.64, "share_on_the_guest": 0.64}, "lowest_empty_level": {"over_the_film's_valence_edge_eV": 3.53, "share_on_the_guest": 0.53}, "film's_strain_energy_eV": 1.06, "atoms_within_3.6_Å_of_the_guest_xyz": "O -1.66 -1.06 0.51; O 0.23 0.61 1.94; O 1.78 0.97 -0.30; O -0.38 -0.61 -1.97; O -1.79 1.99 0.28; Hf -0.27 -1.57 2.20; Hf 1.62 0.30 -2.38; Hf 1.77 -2.30 -0.01; O 1.94 -1.23 1.81; O 0.05 2.55 -1.66; Hf -3.01 0.39 -0.12; Hf 2.36 0.85 1.93; Hf -1.63 -2.39 -1.47; O 0.01 -3.31 -0.63; O 2.72 -1.26 -1.58"}, "highest_top": {"distance_from_the_lowest_site_Å": 5.1, "film's_bonds_changed_since_then": {"broken": {"Hf–O": 3}, "made": {"Hf–O": 2}}, "neighbours_Å": "O 1.98, O 2.24, O 2.25, O 2.41, Hf 2.63, Hf 2.73", "guest's_Bader_charge_e": 0.56, "cell's_moment_μB": 2.0, "guest's_Hirshfeld_moment_μB": 1.48, "highest_filled_level": {"over_the_film's_valence_edge_eV": 0.91, "share_on_the_guest": 0.5}, "lowest_empty_level": {"over_the_film's_valence_edge_eV": 2.09, "share_on_the_guest": 0.69}, "film's_strain_energy_eV": 0.49, "atoms_within_3.6_Å_of_the_guest_xyz": "O -1.55 0.08 1.22; O 0.21 -2.19 0.46; O 0.65 0.01 -2.15; O 0.22 1.49 1.88; Hf -1.89 -1.83 0.17; O -1.41 2.00 -1.10; Hf 0.68 2.05 -1.67; O 2.37 1.39 -0.30; Hf -1.44 2.33 0.90; Hf 0.77 -2.05 -2.02; O 2.51 -1.47 -0.75; O -1.28 -2.27 -1.68; O -3.24 -0.41 -0.60; O 0.37 3.30 0.17; Hf -0.79 0.31 3.30; Hf 1.81 2.63 1.49; Hf 3.49 -0.31 0.66"}, "hops": [{"top_eV": 1.5, "neighbours_at_the_top_Å": "O 2.02, O 2.03, O 2.04, O 2.36, O 2.55", "next_site_eV": 0.68, "neighbours_there_Å": "O 1.98, O 2.04, O 2.04, O 2.05, Hf 2.67", "guest_moves_Å": 1.5, "film's_largest_move_Å": 0.7, "lesser_sites_passed": 1}, {"top_eV": 1.92, "neighbours_at_the_top_Å": "O 1.96, O 2.00, O 2.14, O 2.36, O 2.42, Hf 2.65", "next_site_eV": 0.66, "neighbours_there_Å": "O 2.05, O 2.07, O 2.08, O 2.08, Hf 2.59", "guest_moves_Å": 2.5, "film's_largest_move_Å": 0.2, "lesser_sites_passed": 3}, {"top_eV": 2.61, "neighbours_at_the_top_Å": "O 1.98, O 2.24, O 2.25, O 2.41, Hf 2.63, Hf 2.73", "next_site_eV": 1.37, "neighbours_there_Å": "O 2.03, O 2.07, O 2.07, O 2.23, Hf 2.58", "guest_moves_Å": 2.6, "film's_largest_move_Å": 0.5, "lesser_sites_passed": 1}, {"top_eV": 2.51, "neighbours_at_the_top_Å": "O 2.05, O 2.06, O 2.41, O 2.60, Hf 2.62, Hf 2.76", "next_site_eV": 1.3, "neighbours_there_Å": "O 2.00, O 2.05, O 2.07, O 2.12", "guest_moves_Å": 3.1, "film's_largest_move_Å": 0.3, "lesser_sites_passed": 3}, {"top_eV": 2.42, "neighbours_at_the_top_Å": "O 2.02, O 2.03, O 2.13, O 2.13, O 2.52, Hf 2.65", "next_site_eV": 1.83, "neighbours_there_Å": "O 2.00, O 2.06, O 2.13, O 2.15, O 2.26, Hf 2.55", "guest_moves_Å": 1.3, "film's_largest_move_Å": 0.7, "lesser_sites_passed": 1}, {"top_eV": 2.35, "neighbours_at_the_top_Å": "O 1.98, O 2.04, O 2.04, O 2.47", "next_site_eV": 1.5, "neighbours_there_Å": "O 2.00, O 2.04, O 2.05, O 2.13, Hf 2.56, Hf 2.64, O 2.67, O 2.67", "guest_moves_Å": 1.5, "film's_largest_move_Å": 0.3}], "film's_bonds_changed_at_the_end": {"broken": {"Hf–O": 4}, "made": {"Hf–O": 3}}, "lasting_change_in_the_film_eV": -0.05}}, "cell 3": {"search": "14 paths that a learned potential proposed, 357 pulls and 26 bands met 184 sites and 54 converged saddles, in 13,864 force calls, of which the last 4,991 gained little or nothing.", "barrier_eV": {"r²SCAN": 3.5, "r²SCAN+rVV10": 3.5, "PBEsol": 3.24, "HSE06": 3.51, "DD-PBE0": 3.52}, "r²SCAN": {"lowest_site": {"film's_bonds_changed": "none", "neighbours_Å": "O 1.99, O 2.02, O 2.06, O 2.16", "guest's_Bader_charge_e": 0.51, "cell's_moment_μB": 0, "highest_filled_level": {"over_the_film's_valence_edge_eV": 1.31, "share_on_the_guest": 0.76}, "lowest_empty_level": {"over_the_film's_valence_edge_eV": 3.87, "share_on_the_guest": 0.49}, "film's_strain_energy_eV": 0.81, "atoms_within_3.6_Å_of_the_guest_xyz": "O -0.51 0.49 -1.86; O 1.67 0.95 -0.64; O 1.04 -0.42 1.72; O -1.88 -0.58 0.89; Hf 0.27 2.46 -1.47; Hf 2.00 1.55 1.43; Hf -0.71 -1.07 2.64; O 0.68 3.06 0.49; Hf -2.92 1.21 0.37; Hf 0.51 -0.83 -3.07; O 1.13 -2.40 -1.86; O -1.01 -2.80 1.55; O -1.94 2.53 -1.06; O -3.11 0.08 -1.42; Hf -2.43 -2.45 0.00; O -1.93 2.37 1.72"}, "highest_top": {"distance_from_the_lowest_site_Å": 8.4, "film's_bonds_changed_since_then": {"broken": {"Hf–O": 1}, "made": {"Hf–O": 1}}, "neighbours_Å": "O 2.06, O 2.11, O 2.13, O 2.26, O 2.49, O 2.62, Hf 2.62, Hf 2.73", "guest's_Bader_charge_e": 0.47, "cell's_moment_μB": 0.0, "guest's_Hirshfeld_moment_μB": 0.03, "highest_filled_level": {"over_the_film's_valence_edge_eV": 1.48, "share_on_the_guest": 0.65}, "lowest_empty_level": {"over_the_film's_valence_edge_eV": 2.83, "share_on_the_guest": 0.57}, "film's_strain_energy_eV": 1.71, "atoms_within_3.6_Å_of_the_guest_xyz": "O 0.00 0.87 1.86; O 1.42 -1.53 0.31; O -1.19 1.64 -0.64; O -0.81 -1.69 -1.26; O 0.15 0.45 -2.45; O -2.58 -0.25 0.36; Hf 1.18 -1.33 -1.93; Hf 1.71 -0.30 2.03; Hf -2.03 -0.01 -1.83; Hf -2.02 1.45 1.38; O 2.55 1.34 1.02; Hf 0.43 2.48 -1.80; O 0.93 3.08 0.07; Hf -0.80 -3.40 -0.08; O 2.93 -0.31 -2.00"}, "hops": [{"top_eV": 1.13, "neighbours_at_the_top_Å": "O 2.04, O 2.07, O 2.08", "next_site_eV": 0.01, "neighbours_there_Å": "O 2.00, O 2.04, O 2.09, O 2.24, Hf 2.72", "guest_moves_Å": 2.2, "film's_largest_move_Å": 0.6, "lesser_sites_passed": 3}, {"top_eV": 3.26, "neighbours_at_the_top_Å": "O 1.99, O 2.00, O 2.14, O 2.22, Hf 2.58", "next_site_eV": 0.56, "neighbours_there_Å": "O 1.99, O 2.03, O 2.11, O 2.12, O 2.66", "guest_moves_Å": 4.7, "film's_largest_move_Å": 0.6, "lesser_sites_passed": 4}, {"top_eV": 2.87, "neighbours_at_the_top_Å": "O 2.02, O 2.03, O 2.06, O 2.41, Hf 2.54, O 2.57", "next_site_eV": 1.06, "neighbours_there_Å": "O 2.01, O 2.05, O 2.06, O 2.15", "guest_moves_Å": 3.3, "film's_largest_move_Å": 0.5, "lesser_sites_passed": 2}, {"top_eV": 2.49, "neighbours_at_the_top_Å": "O 2.07, O 2.09, O 2.13, O 2.18, O 2.58, Hf 2.58, Hf 2.80", "next_site_eV": 1.25, "neighbours_there_Å": "O 2.02, O 2.02, O 2.07, O 2.10", "guest_moves_Å": 2.9, "film's_largest_move_Å": 0.7, "lesser_sites_passed": 5}, {"top_eV": 3.5, "neighbours_at_the_top_Å": "O 2.06, O 2.11, O 2.13, O 2.26, O 2.49, O 2.62, Hf 2.62, Hf 2.73", "next_site_eV": 1.41, "neighbours_there_Å": "O 1.98, O 2.04, O 2.06, O 2.11", "guest_moves_Å": 3.3, "film's_largest_move_Å": 0.8, "lesser_sites_passed": 4}, {"top_eV": 2.98, "neighbours_at_the_top_Å": "O 1.98, O 2.01, O 2.12, O 2.27, Hf 2.53, O 2.56", "next_site_eV": 1.97, "neighbours_there_Å": "O 1.99, O 2.04, O 2.05, O 2.10, Hf 2.50", "guest_moves_Å": 1.9, "film's_largest_move_Å": 0.4}], "film's_bonds_changed_at_the_end": "none", "lasting_change_in_the_film_eV": 0.0}}, "cell 4": {"search": "7 paths that a learned potential proposed, 373 pulls and 23 bands met 203 sites and 42 converged saddles, in 14,525 force calls, of which the last 5,274 gained little or nothing.", "barrier_eV": {"r²SCAN": 3.4, "r²SCAN+rVV10": 3.42, "PBEsol": 3.06, "HSE06": 3.38, "DD-PBE0": 3.42}, "r²SCAN": {"lowest_site": {"film's_bonds_changed": {"broken": {"Hf–O": 9}, "made": {"Hf–O": 8}}, "neighbours_Å": "O 1.99, O 2.02, O 2.05, O 2.06, Hf 2.57", "guest's_Bader_charge_e": 0.55, "cell's_moment_μB": 0, "highest_filled_level": {"over_the_film's_valence_edge_eV": 1.48, "share_on_the_guest": 0.66}, "film's_strain_energy_eV": 1.89, "atoms_within_3.6_Å_of_the_guest_xyz": "O -1.50 1.25 -0.38; O 1.01 0.18 -1.74; O 1.09 -1.63 0.61; O -1.02 -0.33 1.76; Hf -0.85 -2.24 0.95; Hf -0.12 -1.26 -2.49; Hf -2.84 0.51 1.00; O 0.97 1.83 2.45; O 1.91 2.53 -0.53; O -1.43 -2.71 -1.14; O -2.91 -1.71 0.66; Hf 2.91 -1.16 1.44; O -2.11 -0.59 -2.73; O -0.19 3.52 0.21; O 0.98 -2.94 -1.72; Hf -0.52 0.80 3.42"}, "highest_top": {"distance_from_the_lowest_site_Å": 9.4, "film's_bonds_changed_since_then": {"broken": {"Hf–O": 14}, "made": {"Hf–O": 11}}, "neighbours_Å": "O 1.92, O 2.06, O 2.08, O 2.27, O 2.55, Hf 2.55, Hf 2.74", "guest's_Bader_charge_e": 0.38, "cell's_moment_μB": 0, "highest_filled_level": {"over_the_film's_valence_edge_eV": 1.26, "share_on_the_guest": 0.6}, "lowest_empty_level": {"over_the_film's_valence_edge_eV": 2.57, "share_on_the_guest": 0.51}, "film's_strain_energy_eV": 3.86, "atoms_within_3.6_Å_of_the_guest_xyz": "O 0.03 -1.39 -1.33; O 1.08 1.11 1.36; O -2.00 -0.46 -0.37; O 0.30 -1.74 1.42; O 2.31 0.25 -1.06; Hf 1.01 2.33 -0.24; Hf -1.68 1.18 -1.81; Hf -0.87 -2.63 -0.05; Hf 2.01 -0.65 1.94; O -0.05 0.89 -2.96; Hf 1.43 -0.65 -2.74; O -2.22 0.06 2.44; O -0.74 3.01 -1.32; Hf -0.99 -1.49 3.03; O -2.91 1.98 -0.21"}, "hops": [{"top_eV": 1.94, "neighbours_at_the_top_Å": "O 1.96, O 2.05, O 2.12, O 2.44, O 2.60", "next_site_eV": 1.08, "neighbours_there_Å": "O 2.02, O 2.05, O 2.05, O 2.09", "guest_moves_Å": 1.6, "film's_largest_move_Å": 0.9}, {"top_eV": 2.92, "neighbours_at_the_top_Å": "O 2.04, O 2.04, O 2.17, O 2.48, Hf 2.57", "next_site_eV": 1.51, "neighbours_there_Å": "O 2.00, O 2.06, O 2.07, O 2.12, Hf 2.67", "guest_moves_Å": 5.3, "film's_largest_move_Å": 1.2, "lesser_sites_passed": 8}, {"top_eV": 3.23, "neighbours_at_the_top_Å": "O 2.02, O 2.05, O 2.27, O 2.50, O 2.56, O 2.64, Hf 2.70, Hf 2.85", "next_site_eV": 1.66, "neighbours_there_Å": "O 1.98, O 2.00, O 2.04, O 2.08, Hf 2.45", "guest_moves_Å": 2.1, "film's_largest_move_Å": 1.0, "lesser_sites_passed": 1}, {"top_eV": 3.33, "neighbours_at_the_top_Å": "O 1.96, O 1.99, O 2.08, O 2.24, Hf 2.53, O 2.54, Hf 2.74", "next_site_eV": 2.23, "neighbours_there_Å": "O 1.97, O 2.04, O 2.05, O 2.06, Hf 2.49, Hf 2.56", "guest_moves_Å": 0.9, "film's_largest_move_Å": 2.0}, {"top_eV": 3.4, "neighbours_at_the_top_Å": "O 1.92, O 2.06, O 2.08, O 2.27, O 2.55, Hf 2.55, Hf 2.74", "next_site_eV": 1.47, "neighbours_there_Å": "O 2.00, O 2.01, O 2.14, O 2.32, O 2.53, Hf 2.67", "guest_moves_Å": 1.6, "film's_largest_move_Å": 1.0}, {"top_eV": 2.25, "neighbours_at_the_top_Å": "O 1.95, O 2.06, O 2.43, O 2.44, Hf 2.64", "next_site_eV": 1.31, "neighbours_there_Å": "O 1.93, O 2.15, O 2.25, O 2.25", "guest_moves_Å": 1.3, "film's_largest_move_Å": 1.0}], "film's_bonds_changed_at_the_end": {"broken": {"Hf–O": 8}, "made": {"Hf–O": 8}}, "lasting_change_in_the_film_eV": -0.7}}}, "doubts": ["Some of these results are doubtful; see the notes after them."], "notes_on_the_results": {"doubts": ["At the highest top in cell 2, the state in r²SCAN, r²SCAN+rVV10, HSE06 and DD-PBE0 has a moment of about 2 μB, but the structure was found with 0.", "In cell 2 the single points put the barrier far from the search's own, so an electronic state probably differs."]}, "run_times": ["further relaxations at one charge, in r²SCAN at the searches' cutoff, in our DFT code, 4 runs (109 atoms): 86 to 97 s each on one H200.", "a stretch of the search for hops, in r²SCAN at the searches' cutoff, in our DFT code, 8 runs (109 atoms): 461 to 1,412 s each on one H200.", "searches for saddles and their ends with a learned potential, and not DFT, 8 runs (109 atoms): 369 to 620 s each on one shared H100.", "saddles from proposed paths, in r²SCAN at the searches' cutoff, in our DFT code, 4 runs (109 atoms): 191 to 449 s each on one H200.", "bands that could complete a lower chain, in r²SCAN at the searches' cutoff, in our DFT code, 4 runs (109 atoms): 14 to 84 s each on one H100.", "single points in r²SCAN, with the search for lower states, in our DFT code, 15 runs (108 to 109 atoms): 119 to 3,120 s each on 8 vCPUs (AMD EPYC, Intel Xeon).", "single points in r²SCAN, then r²SCAN+rVV10, then PBEsol, with the search for lower states, in our DFT code, 11 runs (109 atoms): 539 to 1,928 s each on 8 vCPUs (AMD EPYC, Intel Xeon).", "single points in HSE06, then DD-PBE0, with the search for lower states, in our DFT code, 11 runs (109 atoms): 41 to 96 s each on one H200.", "relaxations of the film with the guest taken out, in r²SCAN at the searches' cutoff, in our DFT code, 4 runs (108 atoms): 281 to 427 s each on 4 vCPUs (AMD EPYC, Intel Xeon)."]}